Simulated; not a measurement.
{"formula": "HfMn2Pt8", "space_group": "C2/m", "property": "Bader charges", "method": {"name": "r²SCAN, with Bader's analysis of the density", "program": "our DFT code", "known_error": "In our tests on over 100 crystals, our DFT code's and VASP's mean charges of an element differed by 0.01 e in the median, and by about 0.3 e at most, in perchlorates, where our DFT code's match a calculation with all the electrons."}, "notes": ["Sites are numbered by element in the order of the structure's list, and are given only where an element's atoms differ by 0.05 e or more.", "A Bader charge is not an oxidation state: in a salt it's usually smaller, and in an alloy it also counts how the atoms share the space.", "Our own script averages the atoms' charges, and gives any maximum of the density on a bond between two like atoms of a non-metal or metalloid to those atoms.", "Electrons between the atoms, as in an electride, count as an atom's unless the density has a maximum there.", "The values leave out spin–orbit coupling.", "The remaining notes are on the crystal's structure and ground state.", "r²SCAN can give a metal moments that are too large, or that the real one lacks, and can choose the wrong order."], "values": {"mean_charges_e": {"Hf": 2.0, "Mn": 1.03, "Pt": -0.51}, "charges_of_unlike_sites_e": {"Pt1": -0.52, "Pt2": -0.47, "Pt3": -0.6, "Pt4": -0.45}, "mean_basin_volumes_Å3": {"Hf": 11.2, "Mn": 10.2, "Pt": 17.4}}, "structure": {"cell": {"a": 14.196, "b": 3.979, "c": 6.294, "beta": 106.6}, "sites": [["Hf", "2a", 0, 0, 0], ["Mn", "4i", 0.2752, 0, 0.3585], ["Pt", "4i", 0.0954, 0, 0.4529], ["Pt", "4i", 0.1829, 0, 0.9198], ["Pt", "4i", 0.3615, 0, 0.811], ["Pt", "4i", 0.4522, 0, 0.2778]], "relaxed_in": "r²SCAN", "starting_structure": "a calculated one from the Alexandria database"}, "ground_state": {"method": "r²SCAN", "program": "our DFT code", "energy_above_hull_meV_per_atom": 96, "magnetic_order": "antiferromagnetic"}, "run_times": {"this_property": ["Our DFT code, r²SCAN single point with Bader charges (22 atoms, 300 k-points, spin-polarised): 4.0 min on 16 vCPUs (Intel Xeon)."]}}